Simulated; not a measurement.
{"formula": "CaYGaO4", "space_group": "Pnma", "property": "Seebeck coefficient against doping and temperature", "of": {"carriers": "holes"}, "method": {"name": "Boltzmann equation at a constant relaxation time, on HSE06's bands with spin–orbit coupling, as our own script fitted them to its levels and r²SCAN's", "program": "The DFT code and BoltzTraP2 26.3.1", "known_error": "In our only tests with gaps over 1 eV in r²SCAN, on three oxides and TiCoSb, whose gaps reach 2.2 eV, it fell short of all 14 measured coefficients, typically by a third. Our checks add no k-points between the lines that a note describes, so a value can occasionally be off by several times what they show, above all where many bands cross near an edge, as in a supercell."}, "notes": ["Each mass is that of one parabolic band with as many holes and the same conductivity or Seebeck coefficient.", "The values without an axis are for grains of all orientations side by side.", "While one sign of carrier conducts, the coefficient depends on how the relaxation time changes with energy, and not on its length. The second set of values has scattering in proportion to the density of states, which in doped crystals missed measurements by more, nearly always falling short, and sometimes had the wrong sign.", "Doping only moves the Fermi level in the static crystal's bands, which is crude at 10²¹ per cm³. Phonon drag and polarons are left out, and whether the crystal can be so doped or so heated isn't calculated.", "The remaining notes are on the crystal's structure and ground state.", "The gap in r²SCAN is typically 20 to 30% too narrow, by our tests."], "caution": "Some of these results are doubtful; see the notes after them.", "values": {"net_doping_per_cm3": [1e+18, 1e+19, 1e+20, 1e+21], "seebeck_coefficient_microvolt_per_K": {"300 K": [722, 524, 329, 143], "600 K": [792, 593, 395, 199], "900 K": [830, 632, 433, 236]}, "seebeck_coefficient_with_scattering_by_density_of_states_microvolt_per_K": {"300 K": [608, 411, 227, 97], "600 K": [733, 535, 339, 154], "900 K": [785, 587, 389, 195]}, "seebeck_coefficient_by_axis_microvolt_per_K": {"a": {"300 K": [700, 502, 309, 133], "600 K": [782, 584, 386, 192], "900 K": [829, 631, 433, 237]}, "b": {"300 K": [738, 540, 344, 151], "600 K": [793, 595, 396, 197], "900 K": [823, 625, 426, 227]}, "c": {"300 K": [708, 509, 313, 127], "600 K": [798, 600, 402, 212], "900 K": [851, 653, 455, 261]}}, "conductivity_over_relaxation_time_1e18_per_ohm_m_s": {"300 K": [0.0095, 0.095, 0.93, 8.4], "600 K": [0.0068, 0.068, 0.67, 6.2], "900 K": [0.0049, 0.049, 0.48, 4.5]}, "conductivity_over_relaxation_time_by_axis_1e18_per_ohm_m_s": {"a": {"300 K": [0.0077, 0.077, 0.74, 6.1], "600 K": [0.0048, 0.048, 0.48, 4.3], "900 K": [0.0034, 0.034, 0.34, 3.1]}, "b": {"300 K": [0.015, 0.15, 1.5, 15], "600 K": [0.012, 0.12, 1.2, 11], "900 K": [0.0084, 0.084, 0.83, 7.7]}, "c": {"300 K": [0.0054, 0.054, 0.53, 4.4], "600 K": [0.0037, 0.037, 0.36, 3.3], "900 K": [0.0028, 0.028, 0.28, 2.7]}}, "fermi_level_below_the_valence_band_top_eV": {"300 K": [-0.14, -0.08, -0.02, 0.06], "600 K": [-0.36, -0.24, -0.12, 0.01], "900 K": [-0.59, -0.42, -0.24, -0.05]}, "conductivity_mass_in_electron_masses": {"300 K": [3.0, 3.0, 3.0, 3.3], "600 K": [4.2, 4.2, 4.2, 4.6], "900 K": [5.8, 5.8, 5.8, 6.2]}, "seebeck_mass_in_electron_masses": {"300 K": [5.9, 5.9, 5.9, 5.7], "600 K": [5.0, 5.0, 5.0, 4.7], "900 K": [4.5, 4.5, 4.5, 4.3]}, "highest_power_factor_over_relaxation_time_1e10_W_per_m_K2_s": {"300 K": 18, "600 K": 24, "900 K": 25}, "doping_at_that_power_factor_per_cm3": {"300 K": 7e+20, "600 K": 1e+21, "900 K": 1e+21}, "seebeck_coefficient_at_that_power_factor_microvolt_per_K": {"300 K": 173, "600 K": 199, "900 K": 236}, "gap_of_these_bands_eV": 5.36}, "structure": {"cell": {"a": 11.355, "b": 6.56, "c": 5.284}, "sites": [["Ca", "4a", 0, 0, 0], ["Y", "4c", 0.2221, 0.25, 0.497], ["Ga", "4c", 0.4032, 0.25, 0.941], ["O", "4c", 0.0525, 0.25, 0.7068], ["O", "4c", 0.3994, 0.25, 0.2826], ["O", "8d", 0.1699, 0.5323, 0.2713]], "relaxed_in": "r²SCAN", "starting_structure": "a calculated one from the Materials Cloud three-dimensional crystals database, as copied in the data set Massive Atomic Diversity"}, "ground_state": {"method": "r²SCAN", "program": "dft", "energy_above_hull_meV_per_atom": 0, "magnetic_order": "none"}, "notes_on_the_results": {"notes": ["The bands are r²SCAN's, corrected by a fit to HSE06's own levels at 38 k-points. Near the edges the fit misses a point that is left out of it by about 2 meV, on average.", "The bands have a gap of 5.36 eV, against a gap of 4.30 eV in r²SCAN with spin–orbit coupling.", "Within 0.3 eV of their top, the valence bands have maxima at Γ (one valley), at Γ (one valley, 0.03 eV lower), at the zone-boundary point k = (0.5, 0, 0.5) (one valley, shared by 2 bands, 0.04 eV lower), at a point near k = (0.5, 0.25, 0) (2 valleys, 0.07 eV lower) and further off at other points. Here k is in the reciprocal axes of the conventional cell. Valleys with a barrier of under 15 meV between them count as one. Where two bands cross, the interpolation can make the crossing look like a valley.", "The sums count the calculated bands' states within 1.2 eV of the band edges, with BoltzTraP2's limit on the Fermi function's argument (fd._FD_XMAX) set to 60. For the second set, our script finds the mean squared velocity at each energy in bins of 0.005 meV, on up to eight randomly shifted k-meshes.", "BoltzTraP2 interpolated the bands from 233 k-points that symmetry leaves distinct, and misses further points near the edges by about 2 meV. The crystal's lattice planes lie up to 11.4 Å apart, so each k-point near a band edge was put on a line of 12 across the zone, at right angles to those planes. As a check, the sums were repeated with lines of half as many, and with a Fourier series that is smoother from one line to the next, each time with other random shifts. That changes the given tables of Seebeck coefficients and conductivities by 4% or less, with a coefficient's size taken as at least 86 μV/K and at most 500.", "The highest power factor is sought among the dopings of 10¹⁷ to 10²¹ per cm³ that give the coefficient the carriers' own sign, and leave the Fermi level within 0.5 eV of the gap. At 600 and 900 K it is still rising at one of those limits."]}, "run_times": {"this_property": ["r²SCAN+SOC single point with band energies, 5 runs (28 atoms, 24 k-points): from 20 s (bands at 8 k-points) to 62 s (bands at 36 k-points) on 16 vCPUs (AMD EPYC), summing to 3.2 min.", "Gaussian-process model of a hybrid's correction to the bands, 3 runs: 1 to 2 s each on 4 vCPUs (AMD EPYC), summing to 4 s.", "HSE06+SOC single point with band energies, 5 runs (28 atoms, 18 k-points, bands at 6 k-points, light settings): 1.8 to 2.4 min each on 32 vCPUs (AMD EPYC), summing to 10 min.", "r²SCAN+SOC single point with band energies, 3 runs (28 atoms, 24 k-points): from 59 s (bands at 49 k-points) to 3.2 min (bands at 50 k-points) on 16 vCPUs (Intel Xeon), summing to 6.5 min.", "BoltzTraP2, band interpolation and Boltzmann transport, 3 runs (28 atoms, 26 bands): from 21 s (162 irreducible k-points) to 34 s (233 irreducible k-points) on 4 vCPUs (Intel Xeon), summing to 79 s.", "BoltzTraP2, band interpolation and search for valleys (28 atoms, 26 bands, 91 irreducible k-points): 2 s on 4 vCPUs (Intel Xeon).", "Together these used 8.1 vCPU-hours."]}}